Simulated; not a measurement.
{"material": "amorphous As₅₀Sb₁₄Se₃₆", "nominal_atomic_percent": {"As": 50.0, "Sb": 14.0, "Se": 36.0}, "how_its_cells_were_made": "A learned potential (a NEP) cooled 6 melts of about 100 atoms (starting temperature 1200 K) at 0.7 K/ps, under 0.3 GPa, and another, PET-MAD, annealed them. VASP, in r²SCAN+rVV10 without spin, then relaxed each glass's atoms and volume at 0 K. The melts were cooled under a load, which was chosen to bring six trial glasses near their measured densities. So fast a quench leaves more disorder than a real glass has, and the composition may really crystallise or unmix.", "cell": "Number 6 of 6. One cell's values scatter about the glass's.", "atoms_in_the_cell": {"As": 50, "Sb": 14, "Se": 36}, "structure": {"method": "A learned potential's quench, last relaxed in r²SCAN+rVV10 by our DFT code.", "cubic_cell_side_angstrom": 14.211, "positions_angstrom": {"As": [[3.2, 10.08, 11.64], [8.9, 3.57, 10.69], [7.31, 7.46, 6.06], [2.07, 8.13, 9.06], [1.08, 6.14, 10.15], [5.6, 11.14, 1.15], [4.05, 8.02, 10.53], [9.32, 1.01, 13.46], [9.16, 6.05, 11.5], [2.65, 5.93, 3.97], [11.63, 7.12, 14.18], [3.15, 13.72, 11.31], [8.04, 13.31, 0.16], [6.75, 9.54, 12.43], [11.25, 5.87, 3.69], [11.17, 3.75, 9.81], [7.63, 5.23, 4.98], [12.55, 12.28, 4.19], [4.36, 11.78, 10.33], [12.19, 10.42, 12.31], [6.79, 6.02, 9.25], [7.65, 10.13, 3.92], [5.38, 6.94, 7.49], [5.53, 11.39, 3.6], [4.73, 7.26, 4.23], [13.37, 6.83, 4.54], [13.94, 8.66, 12.08], [4.0, 12.94, 0.57], [7.72, 3.8, 8.51], [7.78, 9.13, 10.19], [7.59, 1.39, 7.81], [10.24, 7.46, 2.03], [8.77, 9.81, 13.9], [1.03, 9.95, 10.42], [8.01, 12.94, 6.7], [13.11, 8.8, 3.03], [9.27, 4.64, 6.81], [10.2, 5.16, 13.58], [10.44, 12.73, 7.27], [2.08, 0.42, 9.28], [3.42, 11.46, 8.04], [8.84, 6.8, 8.0], [4.01, 1.03, 7.81], [11.16, 10.97, 5.77], [12.01, 2.18, 11.57], [10.5, 8.63, 12.58], [5.6, 9.02, 8.88], [10.37, 11.79, 9.59], [5.8, 0.69, 9.46], [5.53, 4.14, 5.72]], "Sb": [[3.56, 4.48, 12.12], [3.56, 9.51, 3.63], [5.53, 1.59, 13.55], [0.52, 13.84, 0.45], [9.95, 2.67, 2.63], [11.3, 1.05, 8.08], [6.12, 7.28, 1.64], [8.23, 13.94, 4.15], [1.6, 2.32, 12.21], [0.89, 9.86, 14.19], [13.01, 9.83, 7.31], [4.13, 3.77, 3.38], [13.94, 1.61, 4.09], [1.21, 3.35, 6.95]], "Se": [[0.05, 10.51, 4.29], [2.2, 1.94, 5.0], [7.62, 10.57, 6.31], [9.21, 11.73, 3.07], [3.01, 4.72, 9.59], [8.77, 5.68, 1.34], [7.95, 11.46, 9.74], [13.07, 3.34, 5.8], [11.51, 5.93, 10.81], [2.11, 12.53, 2.06], [13.06, 0.63, 9.98], [7.8, 2.72, 0.03], [2.22, 5.64, 6.34], [5.36, 0.25, 1.79], [1.76, 6.42, 12.46], [0.72, 7.9, 1.75], [6.43, 7.26, 13.06], [6.54, 13.64, 12.51], [2.02, 1.76, 0.5], [5.02, 5.0, 1.17], [4.55, 13.15, 6.76], [12.79, 10.98, 0.41], [10.43, 1.04, 4.7], [12.11, 4.09, 2.32], [13.71, 3.78, 12.28], [1.08, 12.81, 12.26], [6.26, 1.87, 5.62], [11.11, 9.52, 9.12], [9.6, 11.93, 13.15], [10.98, 0.94, 1.01], [9.39, 0.65, 9.77], [12.07, 7.54, 6.46], [5.64, 2.69, 10.76], [1.36, 12.63, 8.24], [13.83, 13.7, 5.62], [4.1, 9.17, 1.01]]}}, "density": {"method": "The volume that VASP's r²SCAN+rVV10 gave after the learned potential's quench.", "known_error": "It was about 4% under the measured density in 32 chalcogenide glasses and films.", "g_per_cm3": 4.8}, "thermal_conductivity": {"method": "Calculated by the harmonic theory of Allen and Feldman, in r²SCAN+rVV10 without spin, by our plane-wave PAW DFT code. That relaxed the cell's atoms again at its volume, to 0.003 eV/Å, and found its force constants by perturbation theory, at 300 eV and Γ. They were interpolated to 4×4×4 wavevectors, with the long-ranged forces of the Born charges. A mode's diffusivity sums its couplings to the others by the heat flux, and we gave that sum's delta function a Gaussian's standard deviation of 0.39 meV, which is four spacings of the lower half of the modes. The modes have Bose–Einstein statistics, and the structure is frozen at every temperature. Anharmonicity, the long free paths of sound waves, any electrons' heat and a film's interfaces are left out.", "known_error": "It usually reads low, and it failed its check on changes. For about 35 chalcogenide glasses and films at room temperature, it gave a median of about 0.75 of the measured value, and 0.6 to 1.15 for eight in ten. Most bulk selenides read about 0.7, as did Ge₂Sb₂Te₅, the best-measured film, while one laboratory's films and two Te-rich glasses mostly read high. It followed the changes among bulk Ge–Ga–Se glasses, but among like tellurides it did worse than assuming none. Other temperatures are unchecked, and many such glasses soften or crystallise below 600 K.", "at_300_k_w_per_m_k": 0.146, "along_x_y_and_z_at_300_k_w_per_m_k": [0.138, 0.169, 0.131], "by_temperature_w_per_m_k": {"100 K": 0.133, "150 K": 0.14, "200 K": 0.143, "250 K": 0.145, "300 K": 0.146, "400 K": 0.147, "500 K": 0.147, "600 K": 0.148}}, "dielectric_response": {"method": "Perturbation theory in r²SCAN+rVV10 by our DFT code, on one shifted k-point, with the ions' part from the harmonic modes at Γ. One soft mode can dominate that part in a cell.", "known_error": "These weren't checked against measurements, and defect levels in a quenched cell's gap can inflate them. In 99 chalcogenide cells the electronic constant was a median 6% above that of a method in VASP, and the static one 9%. In this cell, the program warned that the k-points may be too few for this response.", "electronic_dielectric_constant": 11.4, "static_dielectric_constant": 17.0, "mean_born_charges_e": {"As": 0.47, "Sb": 2.45, "Se": -1.6}}, "run_times": ["r²SCAN+rVV10 relaxation, perturbation theory with a field and Allen–Feldman sums in our DFT code (100 atoms): 1,008 s on 16 vCPUs (AMD EPYC)."]}